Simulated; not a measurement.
{"formula": "Ca2AgAl7", "space_group": "P-4m2", "property": "optical response and colour of a metal", "method": {"name": "r²SCAN", "program": "dft", "known_error": "In our tests on 21 metals, its reflectance near 633 nm missed the measured one by 4 percentage points in the median, but by 19 to 28 in copper, TiN and AuAl₂, and in an earlier test by 38 in VN."}, "notes": ["The spectrum is that of independent particles, without local fields or spin–orbit coupling. The free electrons' damping isn't calculated, but taken as 0.1 eV. The transitions between bands are smeared by 0.1 eV, and their lifetimes, which would smooth peaks and dips, are left out.", "A reflectance is a flat surface's at normal incidence, and the colour is that of its mirror reflection in daylight. They and ε are means over polarisations. The film is free-standing and has that mean ε, and the sunlight is AM1.5G. The sphere is far smaller than the wavelength, and a value for a range is a mean over photon energy.", "The lowest plasmon is taken as the first energy at which ε₁ rises through zero with an ε₂ under 2, or under 5 if that zero is sharp. The strongest peak of energy loss can lie far higher. Over 8 eV ε₁ often grazes zero, so the plasmon can be many eV wide, and another zero could have counted. Its energy hasn't been tested against measurement."], "caution": "The crystal's structure or ground state is in some doubt; see the notes after the results.", "values": {"unscreened_plasma_energy_of_free_electrons_eV": 4.18, "least_unscreened_plasma_energy_over_polarisations_eV": 1.64, "polarisation_of_plasmon_and_onset": "across c", "lowest_plasmon_eV": 13.26, "interband_onset_eV": null, "reflectance_percent": {"450 nm": 66, "550 nm": 61, "633 nm": 58, "650 nm": 58}, "permittivity_at_633_nm": {"ε1": 4.1, "ε2": 30}, "interband_ε2": {"0.5 eV": 27, "0.75 eV": 41, "1 eV": 31, "1.25 eV": 26, "1.5 eV": 29, "2 eV": 29, "3 eV": 17, "5 eV": 4.2}, "colour_CIELAB": {"L*": 82, "a*": 0, "b*": -4, "C*": 4}, "sunlight_absorbed_by_an_opaque_piece_percent": 39, "daylight_through_a_10_nm_film_percent": 14, "width_of_hyperbolic_range_eV": 0.19, "absorption_of_a_small_sphere_in_water_um2_per_um3": {"400 to 700 nm": 9.9, "700 to 1350 nm": 4.8}, "mean_interband_ε2_from_800_to_2500_nm": 32}, "structure": {"cell": {"a": 4.265, "c": 11.407}, "sites": [["Ca", "2g", 0, 0.5, 0.2457], ["Ag", "1a", 0, 0, 0], ["Al", "1b", 0.5, 0.5, 0], ["Al", "1c", 0.5, 0.5, 0.5], ["Al", "1d", 0, 0, 0.5], ["Al", "2g", 0, 0.5, 0.6403], ["Al", "2g", 0, 0.5, 0.8649]], "relaxed_in": "r²SCAN", "starting_structure": "a calculated one from the Alexandria database"}, "ground_state": {"method": "r²SCAN", "program": "dft", "energy_above_hull_meV_per_atom": 28, "magnetic_order": "none"}, "notes_on_the_results": {"notes": ["The free electrons' plasma energy is 4.18 eV (5.0 across c and 1.6 along c). The plasmon is given for light polarised across c, where the crystal conducts best. That polarisation's ε₁ first rises through zero at 1.28 eV, but with an ε₂ of 23 that is too damped to count as a plasmon. The lowest zero that is sharp, or has little loss, is the plasmon at 13.26 eV.", "Up to 8 eV, the mean ε₂ of the transitions between bands has a local peak of 42 at 0.8 eV. For light polarised across c, the ε₂ of the transitions between bands is already over 1 at 0.3 eV, the lowest energy that is looked at, so no onset is given. A clear window, in which it stays under 1 just above the plasmon, is looked for only where the plasmon lies under 5 eV.", "At 633 nm, depending on the polarisation, it reflects 57% across c and 60% along c, a contrast of 3 points.", "The absorption of a small sphere of it in water has no strong, clear peak between 0.5 and 5 eV, but rises to 94 μm² per μm³ by 5 eV. The sphere's plasmon needs ε₁ near −3.5 and a small ε₂.", "From 0.33 eV to 0.52 eV the crystal is hyperbolic: ε₁ is negative for one polarisation and positive for another, and in both larger in size than ε₂. The loss matters least at 0.39 eV, where ε is −110 + 67i across c and 32 + 19i along c. Its lower end is set by the positive ε₁, and just beyond it ε is 22 + 23i along c. Its upper end is set by the negative ε₁, and just beyond it ε is −49 + 49i across c.", "The remaining notes are on the crystal's structure and ground state.", "The crystal lies 28 meV per atom above another structure of this formula, one built by analogy with a form of Ca₂AuGa₇, in space group P4mm."]}, "run_times": {"this_property": ["r²SCAN single point with independent-particle optics (10 atoms, 294 k-points, 147-point k-mesh for the optics, 101 bands, k·p interpolation between the k-points): 68 s on 4 vCPUs (AMD EPYC)."]}}